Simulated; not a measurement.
{"formula": "Sr3Al2As4", "space_group": "Pnnm", "property": "relaxed structure and formation energy", "method": {"name": "r²SCAN+rVV10", "program": "dft"}, "notes": ["A learned potential took the relaxation's first steps, and DFT finished it. No distortion of lower symmetry was looked for, except any that an order of spins or orbitals brings, so the crystal may be unstable against one.", "The hull is built from a list of measured and predicted phases of these elements, in the same method. Most of those were relaxed by a learned potential and then loosely by DFT, which in a few left the potential's cell as it was.", "A label such as Sr1 counts that element's sites, in the structure's order.", "The formation energy is relative to fcc Sr (ferromagnetic in r²SCAN+rVV10, unlike the real metal; the moments lower that metal by about 8 meV per Sr atom), fcc Al and grey As."], "caution": "Some of these results are doubtful; see the notes after them.", "values": {"formation_energy_eV_per_atom": -1.147, "energy_above_hull_meV_per_atom": 23, "cohesive_energy_eV_per_atom": 3.99, "band_gap_eV": 1.0, "gap_is_direct": true, "least_direct_gap_eV": 1.0, "density_g_per_cm3": 4.23, "volume_Å3_per_atom": 26.89, "magnetic_order": "none", "dimensions_of_bonding": 3, "is_polar": false, "nearest_neighbours_Å": {"Al–As": 2.46, "Sr–As": 3.06}, "neighbours": {"Sr1": "6 As (4 at 3.06 and 2 at 3.16 Å) [SrAs₆ octahedron, angles 85 to 95°]", "Sr2": "5 As (2 at 3.06, 2 at 3.13 and 1 at 3.18 Å) [distorted SrAs₅ square pyramid]", "Al": "4 As (1 at 2.46, 1 at 2.47 and 2 at 2.59 Å) [AlAs₄ tetrahedron, angles 102 to 112°]", "As1": "2 Al at 2.46 and 2.47 Å (78° apart) and 4 Sr at 3.06 Å", "As2": "2 Al at 2.59 Å (109° apart) and 4 Sr (2 at 3.13, 1 at 3.16 and 1 at 3.18 Å)"}, "shortest_distances_of_other_pairs_Å": {"Al–Al": 3.1, "Sr–Al": 3.65, "Sr–Sr": 3.91}, "lowest_mixture_of_other_formulas": [{"formula": "Sr3AlAs3", "space_group": "Cmce", "share_of_atoms": 0.778, "formation_energy_eV_per_atom": -1.278, "structure_is_from": "the Materials Project"}, {"formula": "AlAs", "space_group": "F-43m", "share_of_atoms": 0.222, "formation_energy_eV_per_atom": -0.608, "structure_is_from": "the Materials Project"}], "energy_above_that_mixture_meV_per_atom": -18}, "measured": ["Measured on Sr3Al2As4 (monoclinic, C2/c): density 4.259 g/cm³ (200 K, from X-ray cell)."], "structure": {"cell": {"a": 7.084, "b": 16.2, "c": 4.217}, "sites": [["Sr", "2a", 0, 0, 0], ["Sr", "4g", 0.2983, 0.2027, 0], ["Al", "4g", 0.1204, 0.4203, 0], ["As", "4g", 0.2253, 0.5659, 0], ["As", "4g", 0.2644, 0.8426, 0]], "relaxed_in": "r²SCAN+rVV10", "before_relaxation": {"source": "a calculated one from the Alexandria database", "space_group": "Pnnm", "cell": {"a": 7.231, "b": 16.268, "c": 4.254}, "sites": [["Sr", "2a", 0, 0, 0], ["Sr", "4g", 0.3082, 0.2035, 0], ["Al", "4g", 0.1184, 0.4206, 0], ["As", "4g", 0.2255, 0.5668, 0], ["As", "4g", 0.2659, 0.8431, 0]]}}, "notes_on_the_results": {"notes": ["Through its 6 As, Sr1 shares edges with 4 Sr and 4 Al, and corners with 10 Sr (Sr–As–Sr 120 to 140°) and 4 Al. Through its 5 As, Sr2 shares edges with 3 Sr and 3 Al, and corners with 9 Sr (Sr–As–Sr 88 to 140°) and 4 Al. Through its 4 As, Al shares edges with 5 Sr and 1 Al, and corners with 6 Sr and 2 Al (Al–As–Al 109°).", "The crystal lies 23 meV per atom above another structure of this formula, one from the Materials Project in space group C2/c. That structure has a formation energy of −1.171 eV per atom and 26.6 Å³ per atom, and is listed with 18 atoms in its primitive cell. On its own mesh of k-points, that structure's gap is 1.5 eV in r²SCAN+rVV10. The Materials Project or the COD lists a sample in that space group.", "No moments survive from a start with parallel spins.", "The band gap is direct, at Γ.", "At its size, the gap in r²SCAN+rVV10 is typically 20 to 40% too narrow, by our tests, and can be under half the real one."], "on_the_method": {"known_error": "On compounds with a large volume per atom in our tests, it missed measured formation enthalpies by 0.06 eV per atom and volumes by 1.7% on average. Its competing phases and elements may have used any of our builds. Put on one zero, their energies agreed within 0.13 meV per atom in nine of ten, but about one magnetic run in fifty ended in another state."}}, "run_times": {"relaxation_and_ground_state": ["The learned potential PET-MAD, first guess at the structure, which DFT may not use (18 atoms): 19 s on 4 vCPUs (AMD EPYC).", "r²SCAN+rVV10 single point (18 atoms, 24 k-points, spin-polarised): 12 s on 4 vCPUs (AMD EPYC).", "r²SCAN+rVV10 single point (18 atoms, 84 k-points): 9 s on 16 vCPUs (AMD EPYC).", "r²SCAN+rVV10 relaxation, 2 runs (18 atoms): 10 s (24 k-points, 5 steps) and 10 s (40 k-points, 2 steps) on 16 vCPUs (AMD EPYC).", "r²SCAN+rVV10 single point with band energies, 2 runs (18 atoms, 48 k-points): 5 s (bands at 11 k-points) and 15 s (bands at 72 k-points) on 16 vCPUs (AMD EPYC).", "Together these used 15 vCPU-minutes."]}}